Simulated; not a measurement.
{"material": "amorphous SiO₂/largely crystalline HfO₂ with an oxide layer of 75% P and 25% Y", "family": "dipole layers between amorphous silica and largely crystalline hafnia", "design": {"dopant": "P", "codopant": "Y", "share": 25}, "added_cations_1e14_per_cm2": {"P": 5.44, "Y": 1.81}, "method": "Learned potentials made this structure. NEP89 quenched the two films, and PET-MAD relaxed them, and then, with every mass set to 25 u, melted the middle of the stack at 5000 K, held it at 3200 K for 4.5 ps, cooled it to 1400 K in 9 ps and then to 100 K, and relaxed it. r²SCAN at 500 eV (PAW, Γ point, dipole correction) then relaxed it for up to 12 steps, towards 0.12 eV/Å. Atoms tagged 0 stayed where the potentials put them, and those tagged 2 moved as one body. The undoped stacks' and crystalline oxides' values were calculated beforehand in the DFT code, with the same PAW files. A threshold shift is the vacuum step of a blank, which is the same stack with a layer of HfO₂, less this stack's. Each film's order is measured by the strongest Bragg peak of its outermost 12 cations, which is 1 in a perfect crystal. With only that many atoms, even a glass has a sizeable peak by chance. They are mostly atoms that are held during the melt, so either film can be less ordered nearer the layer. A cell counts only if a chain of bonds to oxygen joins the silica to the hafnia. By our own rule, a bond is within 1.25 times the sum of two covalent radii, or 3.1 Å for Ag, Cd, Hg, Tl, Pb, Bi and Po. This test wasn't applied to the blank's cells, or to those of the check against measurements. In trials with P alone, no chain of bonds joined the silica to the hafnia in 3 of 16 cells. The shift of such a cell is that of two separate faces with the oxide between them, and not of a bonded gate stack.", "check_against_measurements": "This method missed its check: for six elements, differences between mean shifts were 0.32 V off, where 0.25 was allowed and predicting no change gives 0.44. That supports a large change's direction, and not its size. The other quantities are unchecked. No measured shift was compared for P. Measured with Y alone, in other stacks: −0.14 V for 0.1 nm of its oxide, and −0.22 V for 0.7 nm (Zheng et al., IEEE Transactions on Electron Devices, 2022).", "limits": "There is no silicon channel, gate metal or fixed charge, and the layer was put at the interface by hand. The potentials have no explicit long-range electrostatics. PET-MAD's energies favour large dipoles more than r²SCAN's do, so it probably exaggerates differences between layers. The slab's free faces can set its gap. The melt's height is fixed by an assumed volume for each oxide, which the added thickness mostly repeats.", "zero_of_the_shifts": "The blank only adds HfO₂ to HfO₂, which should shift nothing, yet its vacuum step lies 0.26 ± 0.05 V from that of the stack with no layer, for an unknown cause. So the zero of these shifts is unsure by about that much, and those from the blank were mostly more negative than the measured ones.", "threshold_shift_of_all_cells_V": {"mean": -0.42, "standard_error": 0.111, "cells": 114, "mean_from_the_stack_with_no_layer": -0.139}, "r2SCAN": {"vacuum_step_hafnia_less_silica_eV": -2.88, "slab_gap_eV": 3.399, "highest_filled_state_shares": {"O": 0.95, "Si": 0.03, "Hf": 0.0, "P": 0.0, "Y": 0.01}, "lowest_empty_state_shares": {"O": 0.4, "Si": 0.0, "Hf": 0.6, "P": 0.0, "Y": 0.01}, "threshold_shift_V": 1.491, "largest_force_left_eV_per_angstrom": 0.091, "dopants": {"P": {"effective_coordination_number": 3.91, "oxygen_bond_angstrom": 1.537, "share_of_its_oxygens_on_Si": 0.0, "share_of_its_oxygens_on_Hf": 0.82}, "Y": {"effective_coordination_number": 5.47, "oxygen_bond_angstrom": 2.304, "share_of_its_oxygens_on_Si": 0.31, "share_of_its_oxygens_on_Hf": 0.69}}, "strongest_Bragg_peak_of_the_outermost": {"Hf": 1.0, "Si": 0.52}, "fewest_bonds_to_cut_to_part_the_films": 5, "Si_O_Si_bridges": 45, "oxygens_on_one_Si": 6, "O_O_bonds": 0}, "structure_from_the_learned_potentials": {"cell_angstrom": [10.5, 10.5, 30.0], "elements": "O O O Si O O Si Si O O O O O O Si O O Si Si O O O Si O O Si Si Si Si O O O Si Si O O O O O O O O O Si O Si O O O O O O Si Si Si O Si O Si O Si O O Si O Si Si O O O O O O O Hf O O O Hf O O O Hf O O O O Hf Hf Hf O Hf Hf Hf O Hf Hf O Hf O Hf Hf O O O Hf Hf O O O O O Hf O O O Hf O O O Hf Hf O Hf O Hf Hf O O O O O O O O O Hf O O O O O O O O O P O P O O Y O O O O P O O P O O Y P O O O O P O", "tags": "00101011101100111000011000001111010101111000110011001100011111110000110021212221121112122211212111211121221221111212221222212111111222112222121211111111111111111111111111", "positions_angstrom": [[1.993, 1.491, 8.857], [4.124, 2.274, 7.46], [0.933, 8.308, 10.036], [9.264, 4.665, 5.936], [9.02, 8.869, 10.131], [5.684, 2.677, 5.429], [4.706, 10.143, 9.513], [3.562, 4.225, 11.137], [8.118, 0.723, 10.417], [8.797, 4.752, 7.491], [7.38, 8.16, 12.366], [10.434, 6.844, 11.781], [2.145, 7.383, 7.92], [10.11, 0.345, 8.613], [6.401, 5.35, 10.558], [10.221, 9.274, 12.491], [3.371, 3.737, 9.617], [0.971, 0.713, 7.85], [4.201, 2.12, 5.854], [4.209, 0.537, 5.492], [8.827, 8.846, 5.946], [3.702, 2.827, 11.97], [8.717, 10.233, 9.263], [0.707, 1.694, 6.567], [6.186, 9.282, 5.925], [2.077, 8.446, 6.688], [9.853, 7.606, 6.256], [4.667, 9.713, 6.313], [4.721, 1.636, 11.535], [4.748, 8.214, 12.154], [7.713, 4.962, 11.469], [6.613, 4.633, 9.11], [0.854, 7.152, 8.885], [8.906, 3.866, 11.25], [7.365, 2.613, 7.56], [5.003, 4.943, 11.262], [4.688, 10.034, 7.902], [3.435, 9.503, 10.331], [2.381, 9.314, 12.899], [0.822, 5.717, 9.593], [4.37, 0.334, 12.414], [10.065, 7.369, 7.882], [2.804, 2.816, 5.282], [7.881, 3.848, 8.477], [4.659, 1.226, 9.946], [7.706, 1.383, 11.843], [1.689, 9.894, 7.292], [1.978, 3.761, 7.558], [10.394, 4.317, 11.632], [6.309, 6.928, 10.328], [3.549, 8.567, 6.012], [7.71, 10.076, 7.949], [3.673, 9.414, 11.964], [0.804, 5.56, 11.216], [2.926, 2.761, 8.427], [8.186, 3.61, 5.263], [1.425, 3.113, 6.173], [6.014, 9.455, 10.235], [8.54, 0.805, 14.629], [7.742, 0.535, 13.22], [6.173, 8.207, 11.319], [8.724, 2.582, 12.178], [6.249, 2.086, 11.758], [10.231, 8.38, 11.152], [9.304, 6.249, 5.519], [7.235, 2.443, 5.937], [7.643, 9.903, 6.338], [7.726, 0.898, 5.647], [8.839, 3.4, 9.693], [2.346, 5.196, 11.642], [0.268, 4.088, 5.603], [0.856, 7.983, 5.704], [8.252, 4.755, 24.684], [9.026, 8.286, 21.131], [1.708, 3.002, 24.308], [8.055, 4.844, 16.829], [8.25, 1.256, 24.68], [0.236, 10.004, 22.923], [9.623, 8.253, 23.21], [8.111, 7.469, 16.758], [3.491, 1.907, 16.026], [0.234, 3.005, 22.921], [8.329, 10.199, 20.689], [6.836, 1.139, 20.605], [5.904, 7.1, 20.259], [2.959, 10.01, 22.725], [9.436, 1.412, 21.117], [1.709, 10.003, 24.311], [1.709, 6.502, 24.304], [6.959, 6.503, 24.312], [1.404, 9.928, 18.713], [3.119, 2.878, 20.474], [4.375, 8.255, 23.207], [7.978, 9.662, 17.413], [3.003, 8.255, 24.677], [5.47, 0.136, 19.336], [7.74, 6.72, 20.705], [4.196, 9.307, 20.088], [6.955, 3.003, 24.309], [3.399, 6.09, 18.693], [2.422, 9.973, 20.552], [5.32, 5.385, 19.475], [0.56, 1.254, 24.737], [9.707, 6.077, 14.855], [3.003, 4.753, 24.675], [9.622, 1.253, 23.209], [7.432, 2.863, 17.301], [5.812, 8.257, 24.737], [5.485, 3.002, 22.919], [0.809, 6.615, 16.932], [4.243, 1.256, 20.878], [8.734, 2.911, 18.93], [0.883, 9.822, 14.086], [2.961, 6.505, 22.721], [1.654, 8.252, 20.902], [5.487, 6.505, 22.922], [4.37, 1.253, 23.209], [0.562, 4.756, 24.735], [9.426, 4.333, 21.024], [8.21, 10.004, 22.726], [6.958, 10.004, 24.309], [9.621, 4.754, 23.21], [8.253, 8.253, 24.683], [2.816, 6.258, 16.745], [0.562, 8.251, 24.735], [0.02, 2.801, 20.0], [7.598, 3.151, 20.619], [5.501, 3.19, 16.592], [8.365, 6.252, 18.874], [1.833, 6.315, 14.835], [6.776, 4.92, 21.039], [8.209, 6.504, 22.727], [0.237, 6.503, 22.915], [5.81, 4.753, 24.734], [10.103, 10.162, 16.838], [8.12, 2.027, 15.607], [4.374, 4.753, 23.205], [5.809, 1.253, 24.735], [2.956, 2.999, 22.722], [3.001, 1.255, 24.685], [4.009, 4.716, 20.996], [8.207, 3.007, 22.725], [1.513, 4.142, 20.071], [5.489, 10.004, 22.916], [8.075, 9.878, 15.382], [7.06, 9.33, 19.413], [0.453, 6.726, 15.377], [5.95, 8.999, 17.221], [0.206, 0.163, 18.14], [0.398, 1.672, 18.23], [3.3, 4.336, 16.365], [8.206, 7.881, 14.264], [3.91, 0.246, 17.786], [6.135, 6.118, 17.685], [0.168, 8.247, 15.068], [4.624, 10.112, 15.464], [5.197, 8.652, 15.951], [9.428, 10.228, 19.003], [6.941, 0.874, 17.797], [7.668, 6.168, 17.485], [6.262, 3.559, 19.052], [10.13, 0.81, 14.311], [2.181, 6.242, 20.572], [4.035, 3.121, 16.92], [3.924, 7.844, 16.274], [1.615, 1.53, 20.613], [6.01, 8.012, 14.883], [3.681, 2.935, 18.404], [3.503, 0.343, 16.334], [2.193, 10.352, 15.799]]}, "structure_after_r2SCAN": {"cell_angstrom": [10.5, 10.5, 30.0], "elements": "O O O Si O O Si Si O O O O O O Si O O Si Si O O O Si O O Si Si Si Si O O O Si Si O O O O O O O O O Si O Si O O O O O O Si Si Si O Si O Si O Si O O Si O Si Si O O O O O O O Hf O O O Hf O O O Hf O O O O Hf Hf Hf O Hf Hf Hf O Hf Hf O Hf O Hf Hf O O O Hf Hf O O O O O Hf O O O Hf O O O Hf Hf O Hf O Hf Hf O O O O O O O O O Hf O O O O O O O O O P O P O O Y O O O O P O O P O O Y P O O O O P O", "tags": "00101011101100111000011000001111010101111000110011001100011111110000110021212221121112122211212111211121221221111212221222212111111222112222121211111111111111111111111111", "positions_angstrom": [[1.993, 1.491, 8.857], [4.124, 2.274, 7.46], [0.898, 8.233, 10.1], [9.264, 4.665, 5.936], [9.005, 8.913, 10.108], [5.684, 2.677, 5.429], [4.713, 10.086, 9.505], [3.551, 4.172, 11.15], [8.056, 0.8, 10.286], [8.797, 4.752, 7.491], [7.51, 7.959, 12.131], [10.23, 6.65, 11.653], [2.145, 7.383, 7.92], [10.11, 0.345, 8.613], [6.364, 5.301, 10.554], [10.116, 8.894, 12.585], [3.404, 3.71, 9.62], [0.971, 0.713, 7.85], [4.201, 2.12, 5.854], [4.209, 0.537, 5.492], [8.827, 8.846, 5.946], [3.649, 2.772, 11.982], [8.711, 10.263, 9.226], [0.707, 1.694, 6.567], [6.186, 9.282, 5.925], [2.077, 8.446, 6.688], [9.853, 7.606, 6.256], [4.667, 9.713, 6.313], [4.617, 1.531, 11.58], [4.85, 8.182, 12.155], [7.707, 4.956, 11.471], [6.588, 4.567, 9.127], [0.854, 7.152, 8.885], [8.87, 3.804, 11.245], [7.365, 2.613, 7.56], [5.004, 4.867, 11.317], [4.688, 10.034, 7.902], [3.469, 9.356, 10.287], [2.356, 8.956, 12.787], [0.818, 5.678, 9.53], [4.154, 0.242, 12.43], [10.065, 7.369, 7.882], [2.804, 2.816, 5.282], [7.881, 3.848, 8.477], [4.606, 1.147, 9.988], [7.652, 1.304, 11.763], [1.689, 9.894, 7.292], [1.978, 3.761, 7.558], [10.398, 4.165, 11.575], [6.202, 6.856, 10.226], [3.549, 8.567, 6.012], [7.71, 10.076, 7.949], [3.661, 9.261, 11.918], [0.76, 5.433, 11.131], [2.926, 2.761, 8.427], [8.186, 3.61, 5.263], [1.425, 3.113, 6.173], [6.046, 9.422, 10.207], [8.778, 0.275, 14.261], [7.889, 0.219, 12.918], [6.211, 8.132, 11.229], [8.587, 2.547, 12.184], [6.155, 1.894, 11.88], [10.116, 8.253, 11.116], [9.304, 6.249, 5.519], [7.235, 2.443, 5.937], [7.643, 9.903, 6.338], [7.726, 0.898, 5.647], [8.828, 3.383, 9.686], [2.306, 5.142, 11.589], [0.268, 4.088, 5.603], [0.856, 7.983, 5.704], [8.51, 3.936, 24.255], [9.371, 7.42, 20.69], [1.965, 2.184, 23.879], [8.29, 4.114, 16.306], [8.507, 0.437, 24.25], [0.494, 9.185, 22.494], [9.88, 7.434, 22.78], [8.38, 6.762, 16.306], [3.791, 1.21, 15.61], [0.492, 2.186, 22.492], [8.662, 9.312, 20.233], [7.121, 0.256, 20.21], [6.537, 6.243, 19.859], [3.217, 9.191, 22.296], [9.694, 0.614, 20.677], [1.966, 9.184, 23.881], [1.966, 5.683, 23.875], [7.217, 5.684, 23.883], [1.733, 9.188, 18.28], [3.411, 2.097, 20.024], [4.632, 7.436, 22.777], [8.281, 8.939, 16.929], [3.26, 7.436, 24.247], [5.821, -0.708, 18.88], [8.348, 5.634, 20.251], [4.532, 8.477, 19.667], [7.213, 2.184, 23.88], [3.736, 5.362, 18.316], [2.769, 9.197, 20.108], [5.67, 4.652, 19.118], [0.817, 0.435, 24.307], [10.06, 5.299, 14.488], [3.26, 3.934, 24.245], [9.88, 0.434, 22.78], [7.662, 2.192, 16.934], [6.069, 7.438, 24.307], [5.742, 2.183, 22.489], [1.116, 5.872, 16.597], [4.489, 0.452, 20.47], [8.989, 2.2, 18.564], [0.966, 9.331, 14.11], [3.219, 5.686, 22.291], [1.987, 7.483, 20.465], [5.745, 5.686, 22.493], [4.627, 0.434, 22.78], [0.819, 3.937, 24.305], [9.644, 3.71, 20.625], [8.468, 9.185, 22.296], [7.215, 9.185, 23.879], [9.878, 3.935, 22.78], [8.51, 7.434, 24.253], [3.121, 5.564, 16.359], [0.819, 7.432, 24.306], [0.294, 2.009, 19.588], [7.807, 2.253, 20.219], [5.753, 2.53, 16.219], [8.816, 5.436, 18.322], [2.156, 5.677, 14.492], [7.042, 4.031, 20.67], [8.467, 5.685, 22.297], [0.494, 5.684, 22.485], [6.068, 3.934, 24.304], [10.495, 9.466, 16.356], [8.316, 1.414, 15.293], [4.631, 3.934, 22.775], [6.066, 0.434, 24.306], [3.213, 2.18, 22.292], [3.259, 0.436, 24.255], [4.283, 3.936, 20.579], [8.464, 2.188, 22.295], [1.767, 3.351, 19.701], [5.746, 9.186, 22.487], [8.413, 9.272, 14.936], [7.414, 8.534, 18.934], [0.752, 6.009, 15.036], [6.232, 8.331, 16.83], [0.535, -0.588, 17.708], [0.665, 0.926, 17.834], [3.554, 3.65, 15.934], [8.583, 7.224, 13.754], [4.262, -0.397, 17.429], [6.471, 5.377, 17.324], [0.41, 7.509, 14.761], [4.897, 9.424, 15.082], [5.488, 7.956, 15.549], [9.756, 9.421, 18.521], [7.264, 0.139, 17.403], [7.987, 5.431, 17.01], [6.458, 2.718, 18.707], [10.372, 0.453, 14.08], [2.456, 5.454, 20.123], [4.284, 2.443, 16.501], [4.229, 7.154, 15.911], [1.898, 0.747, 20.17], [6.334, 7.328, 14.517], [3.88, 2.24, 17.966], [3.828, -0.33, 15.984], [2.481, 9.668, 15.594]]}, "notes_on_the_results": {"note": "This is one small cell. Its step scatters from cell to cell by 0.6 to 1.2 V, depending on the layer, so only the mean of many is a prediction. A state's shares are as the DFT code divides it among the atoms, and another division would give other shares. In 26 of the 114 cells in the mean, cutting 3 bonds or fewer would part the two films. The other 88 have a mean shift of −0.44 ± 0.13 V."}, "run_times": ["melt and quench of 2 cells with the learned potential PET-MAD, 64 runs (170 atoms): 2,610 to 5,539 s each on 4 vCPUs (AMD EPYC, Intel Xeon).", "r²SCAN relaxation, 128 runs (170 atoms): 126 to 662 s each on 16 vCPUs (AMD EPYC, Intel Xeon).", "HSE06 single point, 3 runs (170 atoms): 481 to 887 s each on 16 vCPUs (AMD EPYC, Intel Xeon)."]}